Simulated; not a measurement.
{"formula": "Ba3Zn2Sb4", "space_group": "C2/m", "property": "Mössbauer parameters", "of": {"nucleus": "121Sb"}, "method": {"name": "r²SCAN+rVV10", "program": "dft", "known_error": "In our tests its isomer shifts missed 16 measured ones by 0.5 mm/s on average, and its quadrupole couplings missed 83 measured ones of various elements, three of them Sb's, by 10% in the median."}, "notes": ["The parameters are for atoms at rest. Velocities are for the γ ray of 37.13 keV. The coupling is eQVzz, for the ground level's tabulated quadrupole moment Q of −543 mb (Stone, IAEA, INDC(NDS)-0833, 2021). A site's number counts its element's sites in the structure's order.", "The isomer shift is against InSb, from the density at the nucleus by a straight line that is fitted to the measured shifts of 16 sites. In our tests that line put InSb itself at +0.47 mm/s, and not at zero. How well it ranks similar crystals hasn't been tested.", "Spin–orbit coupling is left out, which can move the gradients at and beside Sb. In our tests it moved some heavy elements' by next to nothing, and Bi's in Bi₂Se₃ by over half."], "caution": "The crystal's structure or ground state is in some doubt; see the notes after the results.", "values": {"sites": {"Sb1": {"isomer_shift_mm_per_s": 0.72, "quadrupole_coupling_mm_per_s": -3.85, "Vzz_1e21_V_per_m2": 8.79, "asymmetry": 0.36, "Vzz_axis": "along b"}, "Sb2": {"isomer_shift_mm_per_s": 0.38, "quadrupole_coupling_mm_per_s": -16.19, "Vzz_1e21_V_per_m2": 36.9, "asymmetry": 0.58, "Vzz_axis": "towards a neighbouring Sb"}}, "mean_isomer_shift_mm_per_s": 0.55}, "structure": {"cell": {"a": 17.785, "b": 4.752, "c": 7.654, "beta": 113.07}, "sites": [["Ba", "2a", 0, 0, 0], ["Ba", "4i", 0.1446, 0, 0.5957], ["Zn", "4i", 0.3314, 0, 0.0394], ["Sb", "4i", 0.2062, 0, 0.1688], ["Sb", "4i", 0.4914, 0, 0.3095]], "relaxed_in": "r²SCAN+rVV10", "starting_structure": "a calculated one, made by putting other elements into a structure from the Materials Project or the Crystallography Open Database and relaxing it with the learned potential PET-OMat"}, "ground_state": {"method": "r²SCAN+rVV10", "program": "dft", "energy_above_hull_meV_per_atom": 10, "magnetic_order": "none"}, "notes_on_the_results": {"notes": ["By Löwdin's projections, Sb1's valence shell holds 1.64 s and 4.19 p electrons, of which the p orbital along the axis of Vzz holds 1.38 electrons, and the two across it 1.41 each on average; Sb2's valence shell holds 1.57 s and 3.78 p electrons, of which the p orbital along the axis of Vzz holds 0.98 electrons, and the two across it 1.40 each on average. These counts move charge from anions to cations, so they compare only between sites with like neighbours, and to about 0.03 electron. In our tests such counts followed large changes of a gradient, but not always those of about 10%. In a few test crystals an s electron was worth about −19 mm/s of shift, and a p electron +1.", "The remaining notes are on the crystal's structure and ground state.", "The ground state's bands, in r²SCAN+rVV10, touch or overlap only slightly, and that functional can close a real gap."]}, "run_times": {"this_property": ["r²SCAN+rVV10 single point with electric field gradients, 2 runs (9 atoms): 29 s (648 k-points) and 45 s (1,536 k-points) on 16 vCPUs (AMD EPYC).", "r²SCAN+rVV10 single point (9 atoms, 405 k-points): 23 s on 16 vCPUs (AMD EPYC).", "Together these used 26 vCPU-minutes."]}}